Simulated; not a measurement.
{"formula": "La2YFeSn", "space_group": "P4/mmm", "property": "a calculation that gave no result", "of": {"calculation": "the spins' linear response", "settings": {"transition": "Néel", "functional": "r2SCAN"}}, "method": {"name": "the spins' linear response, for the crystal as relaxed in r²SCAN", "program": "dft"}, "notes": ["The remaining notes are on the crystal's structure and ground state.", "r²SCAN puts the magnetic metals Cr, Fe and Co too low in energy beside many of their compounds, so one that has been made can seem unstable, most of all where that element is among its competing phases."], "caution": "The crystal's structure or ground state is in some doubt; see the notes after the results.", "structure": {"cell": {"a": 5.037, "c": 5.433}, "sites": [["La", "2e", 0, 0.5, 0.5], ["Y", "1a", 0, 0, 0], ["Fe", "1b", 0, 0, 0.5], ["Sn", "1c", 0.5, 0.5, 0]], "relaxed_in": "r²SCAN", "starting_structure": "a calculated one from the Alexandria database"}, "ground_state": {"method": "r²SCAN", "program": "dft", "energy_above_hull_meV_per_atom": 185, "magnetic_order": "antiferromagnetic", "kind_of_order_is_decided_in_this_method": false}, "notes_on_the_results": {"notes": ["The calculation in r²SCAN gave no ordering temperature. In this calculation the moments die, so there is nothing to couple.", "The remaining notes are on the crystal's structure and ground state.", "The magnetic order is undecided, since the lowest states are too close to rank with confidence. DFT often gives a metal weak moments that the real one lacks, so this one's may not be real."]}, "run_times": {"this_calculation": ["r²SCAN single point (10 atoms, 75 k-points, spin-polarised, light settings): 15 s on 4 vCPUs (Intel Xeon)."]}}